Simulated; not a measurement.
{"formula": "Ca2IBr3", "space_group": "R-3m", "property": "spin–orbit splittings at the band edges", "method": {"name": "r²SCAN with spin–orbit coupling", "program": "dft", "known_error": "In our tests on 11 semiconductors with no atom heavier than tellurium, r²SCAN's split-off energies were typically 5% under the measured ones (in Carrier and Wei, arXiv:cond-mat/0403409), while its gaps are usually too narrow, and its spin splittings have had only one test against measurement (Sakano et al., arXiv:1205.3005)."}, "notes": ["The bands, and so the gap, were made self-consistent with spin–orbit coupling, with no atom moved.", "The crystal has an inversion, which with time reversal keeps every level twofold, so no band's spins are split.", "The remaining notes are on the crystal's structure and ground state.", "The gap of a halide in r²SCAN+rVV10 is typically 25 to 35% too narrow, by our tests.", "With spin–orbit coupling a gap in r²SCAN+rVV10 is usually too narrow, so it needn't be nearer the real one than the gap without."], "caution": "Some of these results are doubtful; see the notes after them.", "structure": {"cell": {"a": 8.568, "c": 19.623}, "sites": [["Ca", "3a", 0, 0, 0], ["Ca", "9e", 0.5, 0, 0], ["I", "6c", 0, 0, 0.2376], ["Br", "18h", 0.1651, 0.8349, 0.5892]], "relaxed_in": "r²SCAN+rVV10", "starting_structure": "a calculated one from the Alexandria database"}, "values": {"r²SCAN_gap_without_the_coupling_eV": 4.4, "r²SCAN_gap_with_the_coupling_eV": 4.2, "valence_top_at": "Γ", "conduction_bottom_at": "Γ", "valence_spin_splitting_meV": 0, "valence_spin_splitting_coefficient_α_eV_Å": 0, "conduction_spin_splitting_meV": 0, "conduction_spin_splitting_coefficient_α_eV_Å": 0}, "ground_state": {"method": "r²SCAN+rVV10", "program": "dft", "energy_above_hull_meV_per_atom": 6, "magnetic_order": "none"}, "notes_on_the_results": {"notes": ["Without the coupling, the valence edge at Γ has three levels within 223 meV. With it, the second pair of levels there lies 151 meV lower than the first, and the third 456 meV lower. The closest fit to one threefold level has a split-off energy of 345 meV. That doesn't count as a value, since without the coupling another level lies only 197 meV beyond them, and may be among those pairs.", "Without the coupling, the conduction edge at Γ has three levels within 207 meV. With it, the second pair of levels there lies 206 meV higher than the first, and the third 208 meV higher. The closest fit to one threefold level has a split-off energy of 2.6 meV. That doesn't count as a value, since unrelated levels can fit so small an energy by chance."]}, "run_times": {"this_property": ["r²SCAN single point, 2 runs (12 atoms): 11 s (3×3×3 k-mesh) and 20 s (98 k-points) on 4 vCPUs (Intel Xeon).", "r²SCAN single point with band energies, 2 runs (12 atoms, 3×3×3 k-mesh): 12 s (bands at 3 k-points) and 23 s (bands at 35 k-points) on 4 vCPUs (Intel Xeon).", "r²SCAN+SOC single point with band energies (12 atoms, 3×3×3 k-mesh, with a search for the band edges over many further k-points): 11 s on 16 vCPUs (Intel Xeon).", "Together these used 7.3 vCPU-minutes."]}}